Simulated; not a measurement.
{"formula": "Ba6PtS5", "space_group": "C2/m", "property": "Seebeck coefficient against doping and temperature", "of": {"carriers": "holes"}, "method": {"name": "Boltzmann equation at a constant relaxation time, on r²SCAN's bands with spin–orbit coupling and without rVV10", "program": "The DFT code and BoltzTraP2 26.3.1", "known_error": "In our only tests with gaps over 1 eV in r²SCAN, on three oxides and TiCoSb, whose gaps reach 2.2 eV, it fell short of all 14 measured coefficients, typically by a third."}, "notes": ["BoltzTraP2 interpolated the bands from 183 k-points that symmetry leaves distinct, and misses further points near the edges by about 2 meV.", "Each mass is that of one parabolic band with as many holes and the same conductivity or Seebeck coefficient.", "The values without an axis are for grains of all orientations side by side. In so low a symmetry the axes are the conductivity's principal ones, which are found anew at each doping and temperature.", "While one sign of carrier conducts, the coefficient depends on how the relaxation time changes with energy, and not on its length. The second set of values has scattering in proportion to the density of states, which in doped crystals missed measurements by more, nearly always falling short, and sometimes had the wrong sign.", "Doping only moves the Fermi level in the static crystal's bands, which is crude at 10²¹ per cm³. Phonon drag and polarons are left out, and whether the crystal can be so doped or so heated isn't calculated.", "The remaining notes are on the crystal's structure and ground state.", "The gap in r²SCAN+rVV10 is typically 20 to 30% too narrow, by our tests.", "With spin–orbit coupling a gap in r²SCAN+rVV10 is usually too narrow, so it needn't be nearer the real one than the gap without."], "caution": "Some of these results are doubtful; see the notes after them.", "values": {"net_doping_per_cm3": [1e+18, 1e+19, 1e+20, 1e+21], "seebeck_coefficient_microvolt_per_K": {"300 K": [743, 545, 347, 151], "600 K": [792, 593, 394, 194], "900 K": [823, 625, 426, 227]}, "seebeck_coefficient_with_scattering_by_density_of_states_microvolt_per_K": {"300 K": [655, 457, 261, 85], "600 K": [755, 557, 359, 166], "900 K": [810, 611, 413, 219]}, "seebeck_coefficient_by_axis_microvolt_per_K": {"best conducting": {"300 K": [738, 540, 341, 141], "600 K": [782, 583, 385, 183], "900 K": [813, 615, 416, 216]}, "second": {"300 K": [746, 548, 351, 176], "600 K": [806, 608, 410, 209], "900 K": [832, 634, 435, 250]}, "third": {"300 K": [761, 563, 366, 162], "600 K": [808, 610, 412, 213], "900 K": [844, 646, 448, 235]}}, "conductivity_over_relaxation_time_1e18_per_ohm_m_s": {"300 K": [0.0044, 0.044, 0.43, 3.5], "600 K": [0.0021, 0.021, 0.21, 1.8], "900 K": [0.0014, 0.014, 0.14, 1.3]}, "conductivity_over_relaxation_time_by_axis_1e18_per_ohm_m_s": {"best conducting": {"300 K": [0.0087, 0.087, 0.85, 6.8], "600 K": [0.0039, 0.039, 0.39, 3.4], "900 K": [0.0025, 0.025, 0.25, 2.2]}, "second": {"300 K": [0.0023, 0.023, 0.22, 1.8], "600 K": [0.0012, 0.012, 0.12, 1.1], "900 K": [0.00086, 0.0086, 0.086, 0.8]}, "third": {"300 K": [0.0022, 0.022, 0.22, 1.8], "600 K": [0.0012, 0.012, 0.12, 1.1], "900 K": [0.00086, 0.0086, 0.086, 0.8]}}, "fermi_level_below_the_valence_band_top_eV": {"300 K": [-0.17, -0.11, -0.05, 0.02], "600 K": [-0.4, -0.28, -0.16, -0.04], "900 K": [-0.64, -0.47, -0.29, -0.1]}, "conductivity_mass_in_electron_masses": {"300 K": [6.4, 6.5, 6.6, 8.1], "600 K": [13, 13, 14, 15], "900 K": [20, 20, 20, 22]}, "seebeck_mass_in_electron_masses": {"300 K": [6.9, 6.9, 6.9, 6.2], "600 K": [5.0, 5.0, 5.0, 4.5], "900 K": [4.3, 4.3, 4.3, 4.0]}, "highest_power_factor_over_relaxation_time_1e10_W_per_m_K2_s": {"300 K": 8.6, "600 K": 6.9, "900 K": 6.6}, "doping_at_that_power_factor_per_cm3": {"300 K": 6e+20, "600 K": 9e+20, "900 K": 1e+21}, "seebeck_coefficient_at_that_power_factor_microvolt_per_K": {"300 K": 197, "600 K": 201, "900 K": 227}, "gap_of_these_bands_eV": 2.64}, "structure": {"cell": {"a": 7.816, "b": 13.538, "c": 7.816, "beta": 109.48}, "sites": [["Ba", "4i", 0.2498, 0, 0.7499], ["Ba", "8j", 0.2502, 0.3334, 0.7505], ["Pt", "2a", 0, 0, 0], ["S", "2d", 0, 0.5, 0.5], ["S", "4g", 0, 0.3336, 0], ["S", "4h", 0, 0.1673, 0.5]], "relaxed_in": "r²SCAN+rVV10", "starting_structure": "a calculated one from the Alexandria database"}, "ground_state": {"method": "r²SCAN+rVV10", "program": "dft", "energy_above_hull_meV_per_atom": 32, "magnetic_order": "none"}, "notes_on_the_results": {"notes": ["The holes are so heavy that they may hop rather than move in bands, which the calculation assumes.", "The bands have a gap of 2.64 eV, against a gap of 2.90 eV without spin–orbit coupling.", "Within 0.3 eV of their top, the valence bands have maxima at the zone-boundary point k = (0.5, 0.5, 0) (2 valleys), at the zone-boundary point k = (0, 1, 0.5) (one valley, 0.01 eV lower), at the zone-boundary point k = (0, 0, 0.5) (one valley, 0.01 eV lower), at the zone-boundary point k = (0, 1, 0) (one valley, 0.05 eV lower) and further off at other points. Here k is in the reciprocal axes of the conventional cell. Valleys with a barrier of under 15 meV between them count as one.", "The highest power factor is sought among the dopings of 10¹⁷ to 10²¹ per cm³ that give the coefficient the carriers' own sign, and leave the Fermi level within 0.5 eV of the gap. At 900 K it is still rising at one of those limits."]}, "run_times": {"this_property": ["r²SCAN single point, 2 runs (12 atoms): 10 s (3×3×3 k-mesh) and 22 s (108 k-points) on 4 vCPUs (AMD EPYC).", "r²SCAN single point with band energies, 2 runs (12 atoms, 3×3×3 k-mesh): 10 s (bands at 61 k-points) and 13 s (bands at 82 k-points) on 16 vCPUs (AMD EPYC).", "r²SCAN single point with band energies, 2 runs (12 atoms, 3×3×3 k-mesh, bands at 15 k-points): 13 to 14 s each on 4 vCPUs (AMD EPYC).", "r²SCAN+SOC single point with band energies, 2 runs (12 atoms, 3×3×3 k-mesh): 51 s (bands at 181 k-points) and 69 s (bands at 38 k-points) on 16 vCPUs (Intel Xeon).", "BoltzTraP2, band interpolation and Boltzmann transport (12 atoms, 22 bands, 183 irreducible k-points): 5 s on 4 vCPUs (Intel Xeon).", "BoltzTraP2, band interpolation and search for valleys (12 atoms, 22 bands, 183 irreducible k-points): 2 s on 4 vCPUs (Intel Xeon).", "Together these used 43 vCPU-minutes."]}}